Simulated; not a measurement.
{"material": "A free film of polar orthorhombic (Pca2₁) ZrO2 with (101) faces, 8 layers of cations thick, at its crystal's own lattice, with 1 × (HF taken up) on each face of the cell", "series": ["A free film of polar orthorhombic (Pca2₁) ZrO2 with (101) faces, 8 layers of cations thick, at its crystal's own lattice, with both faces ended alike. What changes is the ending.", "A free film of a compound in the phase polar orthorhombic (Pca2₁) with (101) faces, 8 layers of cations thick, at its crystal's own lattice, with 1 × (HF taken up) on each face of the cell. What changes is the compound.", "A free film of ZrO2 with faces that come from the fluorite cube's {110}, 8 layers of cations thick, at its crystal's own lattice, with 1 × (HF taken up) on each face of the cell. What changes is the phase and its face.", "A free film of polar orthorhombic (Pca2₁) ZrO2 with (101) faces, 8 layers of cations thick, at its crystal's own lattice, with n × (HF taken up) on each face of the cell. What changes is the number n."], "method": "Plane-wave PAW DFT in VASP 6.6.1, with static nuclei and a 600 eV cutoff, on a neutral periodic film of Zr16O32F2H2 with 14 Å of vacuum and a dipole correction. It was cut from the crystal's r²SCAN+rVV10 structure (indexed on a cell of 5.273, 5.062 and 5.085 Å at 90.0°, 90.0° and 90.0°), with a face of 5.062 × 7.325 Å at 90.0°. Energies are on a 2×1 k-mesh that is shifted off Γ. Levels are on a 2×2 one with Γ, which can miss a band's edge, and so are HSE06's energies, as differences from r²SCAN+rVV10's. One-shot HSE06 is HSE06's energy and levels on r²SCAN+rVV10's orbitals, without self-consistency. There is no vibrational energy, substrate or electrode. The learned potential PET-MAD, with an electrostatic term of ours, relaxed 1169 arrangements of a face on 2 cuts of the crystal, with the inside held, and then 89 whole films. It also relaxed 3 starts made from the forms that like films take at another thickness or strain, in a smaller cell or in a like compound. This film comes from such a start. With steps from PET-MAD, r²SCAN+rVV10 relaxed 10 structures, and this is the lowest that keeps the phase. The others ended -0.25, -0.43, -0.46, -0.46, -0.46, -0.47, -0.52, -0.69 and -0.83 eV from it. One that only DFT keeps may have little or no barrier against leaving its phase. No larger cell was searched, and no other phase unless this film or a like one fell into it. Every atom was free, with no symmetry. The other functionals' values are single points on that structure and on its crystal's. By our own marks, a film keeps its phase if at most a twentieth of its middle layers' bonds break, as few are new, and as vectors they lie within 0.35 Å of the crystal's on average. A bond that moves by over 1.2 Å counts as broken.", "known_errors": ["We have no measured energy for this sort of ending.", "The crystals' ionisation energies in HSE06, one-shot or self-consistent, against 9 from photoemission on oxides and GaN: 7% off on average (our mark is 10%), and 3 are too large in size; the changes between them are 71% off (mark 50%), and 24 of 27 go the right way. This missed our marks.", "A search with twice the effort, from another seed, found a lower form, by over 0.02 J/m², in 3 of 34 films with an ending or moved ions that keep their phase. The largest gain was 0.09 J/m², or 8% of their mean surface energy.", "The records give the forms so found, but a film with no such start may have missed as much.", "With hydrogen on the faces, the levels depend on which of several nearly tied arrangements is lowest. In 33 of our first 94 watered films with several forms, those within 0.1 eV of each other differed by over 0.5 eV in the vacuum's step, and by up to 1.9 eV, or 30% of an ionisation energy.", "In PBEsol, Quantum ESPRESSO's energies for each area differ from VASP's by 1.1% on average, in 82 of our bare films.", "On average over the 319 of our bare ZrO2 films that had both, one-shot HSE06 differs from self-consistent HSE06 by 0.2% in the energy for each area, +0.05 eV (+0.6%) in the ionisation energy and +0.12 eV (+2.4%) in the gap."], "doubts": ["Some of these results are doubtful; see the notes after them."], "thickness_at_the_crystal's_density_nm": 1.46, "r²SCAN+rVV10_phase": "Of the 81 bonds that its middle has as cut, it has broken 0, and it has made 1 new. As vectors they lie 0.23 Å from the crystal's. The coordination there is 6.5. So it keeps its phase. It is only metastable, as another film that was found lies 0.83 eV a cell (52 meV per cation) lower in r²SCAN+rVV10, at the same lattice. Of the 81 bonds that that one's middle has as cut, it has broken 16, and it has made 9 new. As vectors they lie 0.71 Å from the crystal's. The coordination there is 6.7. So it has left its phase, as it was cut. Of the compound's crystals that we calculated, each turned and strained to fit, the nearest to its middle is polar orthorhombic (Pca2₁), with the atoms a root-mean-square 0.09 Å off, and the next is non-polar orthorhombic (Pbcn), at 0.36 Å. So it may be the same phase turned or shifted.", "energies": {"about": "The film's energy over that of its crystal and the gases, for the area of its two faces, so it's their mean. The cell takes up 2 HF, as free molecules at 0 K.", "excess_energy_J_per_m2": {"r²SCAN+rVV10": 0.909, "r²SCAN": 0.7, "PBEsol": 0.668, "LDA": 0.777, "one-shot HSE06": 0.618, "spread_as_percent_of_the_main_value": 32}, "the_compound's_usual_phase": "monoclinic (P2₁/c)", "the_film's_energy_over_that_phase's_crystal_and_the_gases_meV_per_cation": {"r²SCAN+rVV10": 297.8, "r²SCAN": 252.5, "PBEsol": 245.5, "LDA": 264.8, "one-shot HSE06": 241.1}, "its_own_crystal's_part_of_that_meV_per_cation": {"r²SCAN+rVV10": 34.8, "r²SCAN": 50.0, "PBEsol": 52.3, "LDA": 40.1, "one-shot HSE06": 62.4}, "coverage": "2.70 × (HF taken up) per nm²", "energy_of_the_change_from_the_bare_film_eV": {"for": "each (HF taken up)", "r²SCAN+rVV10": -2.856, "r²SCAN": -2.779, "PBEsol": -2.583, "LDA": -2.884, "one-shot HSE06": -2.69, "methods_agree_on_the_sign": "yes"}}, "r²SCAN+rVV10_stress": {"about": "The film's stress beyond its crystal's, as the mean of its two faces. It's positive where a face would shrink, and x is along the cell's first axis.", "excess_stress_N_per_m": {"xx": -2.53, "yy": 1.62, "xy": 0.11}}, "r²SCAN+rVV10_polarisation": {"the_crystal's_bound_charge_by_formal_charges": "0.91 e on each face of the cell (39 μC/cm²), positive on the bottom", "cations'_mean_shift_against_the_anions_along_x_y_and_the_normal_A": {"in_the_crystal": [0.0, -0.201, -0.208], "in_the_film's_middle": [-0.002, -0.136, -0.059]}, "about_that_shift": "The film's is the crystal's, plus the mean change in each middle cation's offset from the centre of the 8 anions that are its nearest in the unstrained crystal.", "that_shift_in_the_middle_along_the_crystal's_as_percent_of_it": 48}, "levels_eV": {"the_top's_vacuum_over_the_bottom's": {"r²SCAN+rVV10": 1.95, "r²SCAN": 1.96, "PBEsol": 1.79, "LDA": 1.8}, "about_the_edges": "Against the vacuum beside each face. The film's own edges are its last filled and first empty levels, wherever in the film they lie. The crystal's edges are those of the bulk, placed by the mean potential at the middle layers' cations, so they leave out surface states and confinement.", "the_film's_own_edges": {"r²SCAN+rVV10": {"top": {"ionisation_energy": 7.74, "electron_affinity": 4.62}, "bottom": {"ionisation_energy": 5.79, "electron_affinity": 2.67}, "gap": 3.12}, "one-shot HSE06": {"top": {"ionisation_energy": 8.49, "electron_affinity": 4.13}, "bottom": {"ionisation_energy": 6.54, "electron_affinity": 2.18}, "gap": 4.36}}, "the_crystal's_edges": {"r²SCAN+rVV10": {"top": {"ionisation_energy": 8.69, "electron_affinity": 4.31}, "bottom": {"ionisation_energy": 6.74, "electron_affinity": 2.35}, "gap": 4.38}, "one-shot HSE06": {"top": {"ionisation_energy": 9.43, "electron_affinity": 3.83}, "bottom": {"ionisation_energy": 7.48, "electron_affinity": 1.88}, "gap": 5.6}}, "change_in_the_crystal's_ionisation_energy_from_the_bare_film_as_the_faces'_mean": {"r²SCAN+rVV10": 0.92, "one-shot HSE06": 0.93, "methods_agree_on_the_sign": "yes"}}, "r²SCAN+rVV10_structure": {"about": "Coordinations are Hoppe's effective ones, with their weighted bond lengths. An anion's charge is Bader's, with its hydrogens'. A face's anions are those down to 1.2 Å under its outer layer of cations.", "space_group_within_0.05_A": "P1", "its_cut_leaves_two_like_faces": false, "the_crystal": {"coordination": 6.8, "bond_A": 2.148, "bader_charge_e": 2.68, "anions": ["4 O on 3 cations at 2.12 Å, -1.33 e", "4 O on 4 cations at 2.19 Å, -1.35 e"]}, "layers_of_cations_from_the_top": {"coordination": [5.2, 6.3, 6.5, 6.4, 6.4, 6.5, 6.2, 5.8], "bond_A": [2.073, 2.13, 2.137, 2.135, 2.132, 2.14, 2.125, 2.089], "bader_charge_e": [2.67, 2.68, 2.68, 2.68, 2.68, 2.69, 2.67, 2.66]}, "spacings_between_them_A": [1.691, 1.94, 1.836, 1.86, 1.801, 1.964, 1.524], "their_changes_from_the_crystal's_percent": [-7.6, 6.0, 0.3, 1.6, -1.6, 7.3, -16.7], "each_face's_anions_and_any_foreign_ones_inside": {"top": ["1 F on 1 cation at 1.91 Å, -0.70 e", "1 O on 2 cations at 1.96 Å, -1.23 e", "3 O on 3 cations at 2.13 Å, -1.32 e", "1 OH on 2 cations at 2.21 Å, -0.68 e"], "bottom": ["1 F on 1 cation at 1.96 Å, -0.74 e", "3 O on 3 cations at 2.13 Å, -1.31 e", "1 OH on 2 cations at 2.20 Å, -0.70 e"]}, "cell_A": [[5.062, 0.0, 0.0], [0.0, 7.325, 0.0], [0.0, 0.0, 30.4]], "fractional_positions": {"F": "0.8182 0.2873 0.7700; 0.0893 0.0901 0.2300", "H": "0.0943 0.9461 0.7469; 0.9064 0.3281 0.2476", "O": "0.9204 0.9518 0.7342; 0.5571 0.4823 0.7049; 0.0532 0.5888 0.7029; 0.4874 0.0029 0.7006; 0.0500 0.2251 0.6703; 0.4610 0.7339 0.6445; 0.9394 0.8445 0.6422; 0.5194 0.2581 0.6395; 0.9573 0.4924 0.6063; 0.5341 0.9900 0.5858; 0.0577 0.0988 0.5811; 0.4895 0.5214 0.5772; 0.0534 0.7522 0.5433; 0.4843 0.2488 0.5258; 0.9605 0.3533 0.5195; 0.5311 0.7826 0.5178; 0.9683 0.0105 0.4804; 0.5297 0.5065 0.4650; 0.4829 0.0432 0.4583; 0.0499 0.6105 0.4581; 0.0525 0.2738 0.4206; 0.4745 0.7722 0.4064; 0.5370 0.2927 0.3971; 0.9576 0.8652 0.3970; 0.0074 0.5215 0.3514; 0.5141 0.0244 0.3441; 0.5079 0.5549 0.3436; 0.0243 0.1164 0.3353; 0.0060 0.7947 0.2951; 0.4321 0.2902 0.2878; 0.4835 0.7854 0.2795; 0.9141 0.4114 0.2722", "Zr": "0.7352 0.2248 0.7104; 0.7377 0.7424 0.6983; 0.2593 0.4821 0.6550; 0.2788 0.0084 0.6425; 0.7439 0.7400 0.5874; 0.7385 0.2720 0.5824; 0.2679 0.0040 0.5281; 0.2719 0.5284 0.5210; 0.7479 0.2603 0.4668; 0.7414 0.7884 0.4600; 0.2763 0.5162 0.4069; 0.2647 0.0456 0.4014; 0.7391 0.7881 0.3436; 0.7230 0.2976 0.3355; 0.2432 0.5608 0.2934; 0.2605 0.0201 0.2854"}}, "notes_on_the_results": {"doubts": ["By formal charges, the crystal's polarisation and any moved ions leave over 11 μC/cm² on each face. So its energy and stress include those of the field and the changed polarisation throughout it, and aren't its faces' own.", "Any faces with which it leaves its phase are passed over, so its faces needn't be those that it has at other thicknesses.", "The bare film that its change counts from is only metastable, 0.24 J/m² over one that has left the phase, in r²SCAN+rVV10.", "No barrier towards the lower film was calculated, so this one may only rest on a shoulder on the way there."]}, "run_times": ["a crystal's r²SCAN+rVV10 relaxation in VASP, with steps from PET-MAD, 10 runs (12 to 24 atoms): 274 to 1,537 s each on 16 vCPUs (AMD EPYC, Intel Xeon).", "a search of the faces with the learned potential PET-MAD, 6 runs (48 to 52 atoms): 233 to 697 s each on 16 vCPUs (AMD EPYC, Intel Xeon).", "a film's r²SCAN+rVV10 relaxation in VASP, with steps from PET-MAD, 20 runs (48 to 52 atoms): 327 to 2,246 s each on 16 vCPUs (AMD EPYC, Intel Xeon).", "relaxations with the learned potential PET-MAD, 7 runs (48 to 52 atoms): 41 to 150 s each on 8 vCPUs (AMD EPYC, Intel Xeon).", "a film's single points in VASP, in r²SCAN+rVV10, r²SCAN, PBEsol and the LDA, with Bader's charges by critic2, 2 runs (48 to 52 atoms): 631 to 730 s each on 16 vCPUs (AMD EPYC, Intel Xeon).", "a film's one-shot HSE06 single point in VASP, after one in r²SCAN+rVV10, 2 runs (48 to 52 atoms): 835 to 880 s each on 16 vCPUs (AMD EPYC, Intel Xeon).", "a crystal's single points in VASP, in r²SCAN+rVV10, r²SCAN, PBEsol and the LDA, with Bader's charges by critic2 (12 atoms): 180 s on 8 vCPUs (AMD EPYC).", "a crystal's one-shot HSE06 single point in VASP, after one in r²SCAN+rVV10, 3 runs (12 atoms): 143 to 197 s each on 8 vCPUs (AMD EPYC, Intel Xeon).", "a crystal's single points in VASP, in r²SCAN+rVV10, r²SCAN, PBEsol and the LDA, with Bader's charges by critic2, 2 runs (12 atoms): 179 to 240 s each on 16 vCPUs (AMD EPYC).", "a film's HSE06 single point in VASP, after one in r²SCAN+rVV10 (48 atoms): 4,817 s on 32 vCPUs (Intel Xeon).", "a crystal's HSE06 single point in VASP, after one in r²SCAN+rVV10 (12 atoms): 1,358 s on 32 vCPUs (AMD EPYC).", "a crystal's r²SCAN+rVV10 relaxation in VASP, with steps from PET-MAD, 2 runs (12 atoms): 330 to 446 s each on 8 vCPUs (Intel Xeon).", "a molecule's r²SCAN+rVV10 relaxation in VASP, and its single points in the other functionals (2 atoms): 496 s on 16 vCPUs (AMD EPYC)."]}